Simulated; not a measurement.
{"material": "amorphous SiO₂/largely crystalline HfO₂ with an oxide layer of 50% Ge and 50% Lu, at 10.9×10¹⁴ cations/cm²", "family": "thinner and thicker dipole layers between amorphous silica and largely crystalline hafnia", "design": {"dopant": "Ge", "codopant": "Lu", "share": 50, "cations": 12}, "added_cations_1e14_per_cm2": {"Ge": 5.44, "Lu": 5.44}, "method": "Learned potentials made this structure. NEP89 quenched the two films, and PET-MAD relaxed them, and then, with every mass set to 25 u, melted the middle of the stack at 5000 K, held it at 3200 K for 4.5 ps, cooled it to 1400 K in 9 ps and then to 100 K, and relaxed it. r²SCAN at 500 eV (PAW, Γ point, dipole correction) then relaxed it for up to 12 steps, towards 0.12 eV/Å. Atoms tagged 0 stayed where the potentials put them, and those tagged 2 moved as one body. The undoped stacks' and crystalline oxides' values were calculated beforehand in the DFT code, with the same PAW files. A threshold shift is the vacuum step of a blank, which is the same stack with a layer of HfO₂, less this stack's. The blank's layer has as many cations as this one. What HSE06 adds to the blank is taken from a blank with eight. No cell was tested for whether bonds still join the silica to the hafnia.", "check_against_measurements": "At this dose the method failed its check. With La, Al and Y, mean shifts from the blank were 0.37 V off, where predicting no shift gives 0.29, though the three came out in the measured order. From the stack with no layer, which wasn't the check's zero, they were 0.20 V off. The measured values were interpolated or scaled from other doses, and the other elements and quantities are unchecked at this one. No measured shift was compared for Ge. No measured shift was compared for Lu.", "limits": "There is no silicon channel, gate metal or fixed charge, and the layer was put at the interface by hand. The potentials have no explicit long-range electrostatics. PET-MAD's energies favour large dipoles more than r²SCAN's do, so it probably exaggerates differences between layers. The slab's free faces can set its gap. The melt's height is fixed by an assumed volume for each oxide, which the added thickness mostly repeats.", "note": "This is one small glass. Its step scatters from glass to glass by 0.6 to 1.2 V, depending on the layer, so only the mean of many is a prediction. A state's shares are as the DFT code divides it among the atoms, and another division would give other shares.", "zero_of_the_shifts": "The blank only adds HfO₂ to HfO₂, which should shift nothing, yet its vacuum step lies 0.41 ± 0.05 V from that of the stack with no layer, for an unknown cause. So the zero of these shifts is unsure by about that much, and those from the blank were mostly more negative than the measured ones. This layer's mean shift is negative from the blank and positive from the stack with no layer, so the calculation doesn't show which way it moves a threshold.", "threshold_shift_of_all_cells_V": {"mean": -0.181, "standard_error": 0.082, "cells": 127, "mean_from_the_stack_with_no_layer": 0.219}, "r2SCAN": {"vacuum_step_hafnia_less_silica_eV": -1.79, "slab_gap_eV": 3.875, "highest_filled_state_shares": {"O": 0.95, "Si": 0.0, "Hf": 0.01, "Lu": 0.03, "Ge": 0.02}, "lowest_empty_state_shares": {"O": 0.57, "Si": 0.01, "Hf": 0.14, "Lu": 0.07, "Ge": 0.21}, "threshold_shift_V": -0.014, "largest_force_left_eV_per_angstrom": 0.101, "dopants": {"Ge": {"effective_coordination_number": 4.22, "oxygen_bond_angstrom": 1.782, "share_of_its_oxygens_on_Si": 0.27, "share_of_its_oxygens_on_Hf": 0.36}, "Lu": {"effective_coordination_number": 5.32, "oxygen_bond_angstrom": 2.233, "share_of_its_oxygens_on_Si": 0.29, "share_of_its_oxygens_on_Hf": 0.46}}, "Si_O_Si_bridges": 43, "oxygens_on_one_Si": 10, "O_O_bonds": 0}, "structure_from_the_learned_potentials": {"cell_angstrom": [10.5, 10.5, 30.0], "elements": "O O Si O O O O O O Si Si O Si Si Si O O O Si O O O Si O O O Si Si O O Si O O O Si O Si O O Si O O O O O Si O Si O Si Si O O Si Si Si O O O O O Si O O O O Si Si O O O O Hf Hf O Hf O O Hf O Hf O O Hf Hf O Hf O Hf O O O O O O Hf O O O O O Hf O Hf O O Hf Hf O O Hf O O O O O O O O O Hf O O O O Hf O O Hf Hf Hf O O Hf O Hf Hf O O O O O Hf O Lu O O O Lu O Ge O Lu O O O O Lu O O Ge Ge O Lu Ge Ge O Lu O O O Ge O O O O O", "tags": "100001000111110101000100000111101001000111011101100111001001000100101010111212121111222121222211111122111121212122212122121122121111222222221122111111111111111111111111111111111", "positions_angstrom": [[5.194, 4.517, 9.962], [2.27, 1.735, 8.238], [4.449, 5.534, 6.04], [8.019, 7.15, 5.048], [8.524, 3.012, 6.272], [9.93, 5.454, 10.134], [5.318, 6.712, 5.3], [0.569, 9.319, 8.488], [6.514, 10.289, 7.538], [2.798, 0.708, 9.478], [1.24, 8.046, 11.974], [5.992, 8.776, 9.748], [1.848, 3.826, 11.282], [2.907, 0.166, 11.829], [6.81, 8.898, 8.356], [1.581, 4.077, 12.875], [5.598, 1.404, 5.675], [8.346, 9.033, 8.954], [6.651, 0.181, 5.94], [6.735, 7.722, 7.246], [9.37, 0.597, 7.691], [6.213, 0.734, 14.515], [8.494, 4.187, 7.385], [1.124, 5.967, 8.163], [9.398, 8.479, 6.739], [2.342, 7.92, 7.017], [1.857, 1.486, 6.65], [9.695, 3.838, 10.022], [4.018, 0.553, 10.628], [6.335, 4.791, 17.101], [7.428, 3.358, 12.179], [7.057, 4.287, 8.085], [3.299, 3.133, 11.177], [2.818, 5.676, 5.946], [5.484, 4.293, 8.43], [1.53, 5.386, 15.158], [4.62, 2.615, 6.173], [8.17, 0.663, 5.503], [8.886, 5.684, 6.969], [6.378, 8.991, 11.327], [10.448, 8.612, 12.742], [7.855, 8.297, 11.616], [1.88, 10.378, 6.418], [4.365, 5.3, 12.353], [0.523, 3.119, 10.645], [0.873, 6.1, 9.754], [4.791, 5.529, 7.636], [1.113, 5.448, 13.575], [6.619, 0.072, 11.784], [1.972, 9.331, 7.652], [1.638, 6.504, 6.697], [7.482, 4.795, 12.926], [3.184, 0.763, 13.277], [4.661, 4.055, 11.422], [9.27, 1.555, 6.368], [6.573, 7.714, 5.626], [2.537, 9.022, 12.058], [0.367, 1.914, 6.091], [4.869, 4.063, 5.44], [8.366, 10.128, 13.769], [4.868, 2.918, 7.774], [9.285, 6.987, 6.086], [3.149, 9.836, 8.644], [5.865, 3.058, 11.913], [9.59, 3.572, 8.413], [6.321, 9.27, 5.153], [7.139, 0.617, 13.202], [9.541, 9.507, 7.995], [1.698, 0.602, 10.732], [3.066, 2.214, 5.853], [2.023, 5.222, 10.47], [0.346, 6.641, 5.695], [4.771, 4.158, 20.822], [8.326, 4.31, 20.878], [10.162, 0.469, 21.231], [3.156, 0.714, 23.415], [10.399, 8.231, 17.844], [8.406, 9.806, 22.936], [5.073, 9.703, 20.888], [6.654, 7.401, 24.95], [8.24, 4.129, 17.404], [5.493, 7.793, 18.02], [10.152, 3.22, 20.966], [6.635, 1.767, 19.338], [10.155, 5.962, 23.426], [3.152, 4.588, 24.9], [8.409, 3.297, 24.523], [6.645, 5.699, 21.343], [4.907, 8.549, 24.52], [8.21, 8.1, 18.982], [1.407, 7.078, 23.134], [4.904, 1.832, 23.129], [4.906, 7.08, 23.132], [3.153, 9.838, 24.883], [4.792, 3.146, 15.222], [8.536, 9.509, 20.824], [4.822, 2.614, 19.167], [2.617, 7.266, 17.482], [6.73, 0.514, 21.197], [9.955, 5.745, 21.169], [10.154, 7.4, 24.949], [3.156, 5.961, 23.426], [3.24, 0.198, 21.199], [1.323, 4.384, 20.817], [1.434, 0.486, 19.057], [2.634, 2.039, 16.935], [6.655, 5.964, 23.423], [2.893, 1.979, 18.88], [10.159, 2.147, 24.943], [10.041, 5.202, 17.742], [8.406, 8.552, 24.521], [4.889, 5.522, 19.363], [8.411, 4.556, 22.943], [1.41, 1.832, 23.124], [1.401, 9.803, 22.936], [6.831, 8.455, 21.037], [6.658, 9.844, 24.892], [5.485, 10.451, 18.986], [4.911, 9.804, 22.937], [10.16, 4.59, 24.9], [1.353, 9.786, 20.79], [3.156, 2.144, 24.95], [10.255, 8.441, 20.637], [3.128, 5.663, 21.293], [4.901, 4.554, 22.944], [4.905, 3.297, 24.524], [8.323, 3.009, 19.248], [6.656, 4.59, 24.894], [3.23, 6.781, 19.404], [6.448, 6.95, 19.682], [9.955, 6.668, 19.188], [2.298, 8.64, 19.462], [8.404, 7.08, 23.132], [10.158, 0.712, 23.416], [6.656, 2.15, 24.946], [1.406, 8.547, 24.521], [6.656, 0.715, 23.418], [3.158, 7.398, 24.952], [10.155, 9.842, 24.891], [8.407, 1.831, 23.13], [4.143, 10.057, 16.666], [2.972, 3.136, 20.776], [1.408, 3.296, 24.522], [1.406, 4.552, 22.941], [1.068, 3.832, 16.851], [9.708, 2.633, 16.93], [8.214, 7.327, 14.266], [8.564, 0.157, 19.099], [8.188, 1.11, 15.919], [1.824, 6.719, 12.799], [8.74, 8.532, 13.085], [4.561, 6.048, 15.201], [10.108, 1.818, 19.297], [2.755, 7.912, 14.996], [7.92, 2.074, 13.092], [8.368, 3.404, 10.846], [1.373, 5.935, 19.483], [4.039, 7.138, 13.28], [5.312, 8.383, 12.324], [0.934, 7.562, 10.458], [8.882, 9.32, 17.759], [4.89, 4.535, 16.191], [1.311, 3.242, 18.915], [1.81, 9.219, 17.398], [8.508, 5.597, 14.074], [2.936, 6.456, 15.953], [9.765, 10.358, 16.643], [4.152, 1.213, 15.108], [8.573, 4.628, 15.47], [3.267, 4.861, 16.989], [8.055, 5.579, 19.214], [5.561, 9.435, 17.479], [4.557, 7.867, 20.471], [7.244, 9.696, 16.859], [10.062, 5.642, 13.285], [7.051, 2.09, 17.341], [6.557, 3.165, 20.944]]}, "structure_after_r2SCAN": {"cell_angstrom": [10.5, 10.5, 30.0], "elements": "O O Si O O O O O O Si Si O Si Si Si O O O Si O O O Si O O O Si Si O O Si O O O Si O Si O O Si O O O O O Si O Si O Si Si O O Si Si Si O O O O O Si O O O O Si Si O O O O Hf Hf O Hf O O Hf O Hf O O Hf Hf O Hf O Hf O O O O O O Hf O O O O O Hf O Hf O O Hf Hf O O Hf O O O O O O O O O Hf O O O O Hf O O Hf Hf Hf O O Hf O Hf Hf O O O O O Hf O Lu O O O Lu O Ge O Lu O O O O Lu O O Ge Ge O Lu Ge Ge O Lu O O O Ge O O O O O", "tags": "100001000111110101000100000111101001000111011101100111001001000100101010111212121111222121222211111122111121212122212122121122121111222222221122111111111111111111111111111111111", "positions_angstrom": [[5.217, 4.522, 9.959], [2.27, 1.735, 8.238], [4.449, 5.534, 6.04], [8.019, 7.15, 5.048], [8.524, 3.012, 6.272], [9.944, 5.449, 10.136], [5.318, 6.712, 5.3], [0.569, 9.319, 8.488], [6.514, 10.289, 7.538], [2.801, 0.71, 9.462], [1.304, 8.062, 11.91], [5.996, 8.733, 9.741], [1.866, 3.799, 11.228], [2.934, 0.171, 11.783], [6.81, 8.898, 8.356], [1.593, 4.06, 12.818], [5.598, 1.404, 5.675], [8.343, 9.04, 8.951], [6.651, 0.181, 5.94], [6.735, 7.722, 7.246], [9.37, 0.597, 7.691], [6.264, 0.657, 14.349], [8.494, 4.187, 7.385], [1.124, 5.967, 8.163], [9.398, 8.479, 6.739], [2.342, 7.92, 7.017], [1.857, 1.486, 6.65], [9.703, 3.836, 10.014], [4.035, 0.59, 10.594], [6.551, 4.785, 16.762], [7.444, 3.382, 12.156], [7.057, 4.287, 8.085], [3.326, 3.128, 11.149], [2.818, 5.676, 5.946], [5.484, 4.293, 8.43], [1.575, 5.415, 15.022], [4.62, 2.615, 6.173], [8.17, 0.663, 5.503], [8.886, 5.684, 6.969], [6.484, 9.007, 11.279], [10.544, 8.659, 12.704], [7.935, 8.262, 11.566], [1.88, 10.378, 6.418], [4.37, 5.336, 12.296], [0.533, 3.098, 10.612], [0.881, 6.093, 9.744], [4.791, 5.529, 7.636], [1.157, 5.471, 13.447], [6.777, 0.1, 11.623], [1.972, 9.331, 7.652], [1.638, 6.504, 6.697], [7.507, 4.839, 12.866], [3.159, 0.763, 13.234], [4.677, 4.062, 11.411], [9.27, 1.555, 6.368], [6.573, 7.714, 5.626], [2.625, 9.011, 11.978], [0.367, 1.914, 6.091], [4.869, 4.063, 5.44], [8.48, 10.164, 13.639], [4.868, 2.918, 7.774], [9.285, 6.987, 6.086], [3.149, 9.836, 8.644], [5.88, 3.074, 11.918], [9.59, 3.572, 8.413], [6.321, 9.27, 5.153], [7.218, 0.624, 13.074], [9.541, 9.507, 7.995], [1.704, 0.589, 10.714], [3.066, 2.214, 5.853], [2.034, 5.199, 10.431], [0.346, 6.641, 5.695], [4.994, 4.062, 20.516], [8.523, 4.207, 20.58], [10.346, 0.372, 20.929], [3.355, 0.6, 23.107], [10.59, 8.094, 17.547], [8.605, 9.692, 22.628], [5.281, 9.605, 20.58], [6.853, 7.287, 24.642], [8.404, 4.036, 17.146], [5.731, 7.691, 17.694], [10.35, 3.124, 20.685], [6.839, 1.668, 19.036], [10.354, 5.848, 23.118], [3.351, 4.474, 24.592], [8.608, 3.183, 24.215], [6.823, 5.583, 21.035], [5.106, 8.435, 24.212], [8.406, 8.001, 18.691], [1.606, 6.964, 22.826], [5.103, 1.719, 22.822], [5.105, 6.966, 22.824], [3.352, 9.724, 24.575], [4.965, 3.174, 14.921], [8.73, 9.407, 20.514], [5.028, 2.503, 18.874], [2.782, 7.157, 17.298], [6.941, 0.408, 20.896], [10.14, 5.645, 20.884], [10.353, 7.286, 24.641], [3.355, 5.847, 23.118], [3.448, 0.128, 20.873], [1.518, 4.27, 20.519], [1.622, 0.374, 18.755], [2.842, 1.933, 16.692], [6.854, 5.85, 23.115], [3.098, 1.853, 18.653], [10.358, 2.034, 24.635], [10.247, 5.056, 17.516], [8.605, 8.438, 24.213], [5.082, 5.42, 19.05], [8.61, 4.442, 22.635], [1.609, 1.718, 22.816], [1.6, 9.69, 22.628], [7.032, 8.353, 20.743], [6.857, 9.73, 24.584], [5.73, 10.339, 18.683], [5.11, 9.691, 22.629], [10.359, 4.476, 24.593], [1.545, 9.683, 20.476], [3.355, 2.03, 24.642], [10.447, 8.343, 20.34], [3.333, 5.559, 21.004], [5.1, 4.44, 22.636], [5.104, 3.183, 24.217], [8.527, 2.905, 18.972], [6.855, 4.477, 24.586], [3.415, 6.681, 19.171], [6.642, 6.862, 19.367], [10.15, 6.554, 18.905], [2.498, 8.536, 19.206], [8.603, 6.967, 22.824], [10.357, 0.599, 23.108], [6.855, 2.036, 24.638], [1.605, 8.434, 24.213], [6.855, 0.601, 23.11], [3.357, 7.284, 24.644], [10.354, 9.728, 24.583], [8.606, 1.718, 22.822], [4.347, 9.96, 16.418], [3.187, 3.04, 20.49], [1.607, 3.182, 24.214], [1.605, 4.438, 22.633], [1.248, 3.718, 16.6], [9.922, 2.497, 16.68], [8.338, 7.339, 14.227], [8.78, 0.049, 18.777], [8.487, 1.052, 15.662], [1.901, 6.731, 12.705], [8.832, 8.539, 13.021], [4.665, 6.094, 15.014], [10.311, 1.712, 19.012], [2.751, 7.946, 14.934], [7.975, 2.102, 13.056], [8.372, 3.407, 10.82], [1.557, 5.83, 19.224], [4.089, 7.223, 13.165], [5.432, 8.499, 12.345], [0.969, 7.566, 10.413], [9.093, 9.204, 17.453], [5.058, 4.539, 15.922], [1.52, 3.123, 18.656], [1.989, 9.099, 17.012], [8.617, 5.613, 13.952], [3.026, 6.39, 15.763], [10.022, 10.223, 16.348], [4.265, 1.226, 14.982], [8.876, 4.52, 15.234], [3.422, 4.764, 16.716], [8.239, 5.476, 18.917], [5.794, 9.333, 17.166], [4.784, 7.773, 20.16], [7.478, 9.61, 16.559], [10.126, 5.725, 13.082], [7.263, 2.056, 17.051], [6.762, 3.049, 20.649]]}, "run_times": ["melt and quench of 2 cells with the learned potential PET-MAD, 64 runs (177 atoms): 4,263 to 6,006 s each on 4 vCPUs (AMD EPYC).", "r²SCAN relaxation, 127 runs (177 atoms): 154 to 1,325 s each on 16 vCPUs (AMD EPYC, Intel Xeon).", "HSE06 single point, 4 runs (177 atoms): 616 to 988 s each on 16 vCPUs (AMD EPYC, Intel Xeon).", "r²SCAN relaxation (177 atoms): 655 s on 16 vCPUs (Intel Xeon)."]}